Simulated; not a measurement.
{"series": "dissociative adsorption, as the face changes (reaction: SiH₄(g) → SiH₃* + H*; crystal: InN; cover of the other sites: none)", "what_changes": "the face", "about": "These values are gathered from the members' own records, and the series may have further members that aren't given here. A pair of members is compared in the methods that have both. The methods disagree on it if two put it in opposite orders, each by more than any stated margin, and it's otherwise too close to tell if one is within that margin. Signs are counted likewise. A percentage is null where the mean size is within the margin. Agreement between methods doesn't show that they're right.", "quantities": [{"quantity": "the barrier from the lowest earlier minimum on the surface to the saddle, in eV", "methods_and_checks": ["Plane-wave PAW DFT on slabs in the DFT code, with no zero-point terms. A learned potential proposed the structures, r²SCAN+rVV10 converged them, and any other method is a single point on those. This sort of step missed our check against measurements. Against 3 measured activation energies of hydrides' and HCl's sticking on Si(001) and Ge(001), with zero-point terms added and the lowest of our mechanisms for each, r²SCAN+rVV10 was off by 0.33 eV on average (98% of their mean size), and too low in each. On the same structures the error was 0.26 eV (77%) in HSE06-D3(BJ), 0.21 eV (62%) in rev-vdW-DF2, 0.19 eV (57%) in RPBE. An apparent activation energy of sticking is only a rough measure of the saddle's energy from the gas. RPBE has no dispersion term, so can put a state that dispersion binds, as it does a large adsorbed molecule, far too high. The methods' agreement is therefore also counted without it."], "members": [{"member": "(000-1)-2×2 with metal adatoms, at an adatom and the nearest rest atom (bare In and bare N)", "r²SCAN+rVV10": 0.0, "HSE06-D3(BJ)": 0.01, "rev-vdW-DF2": 0.0, "RPBE": 0.0}, {"member": "(0001)-2×2 with metal adatoms, at an adatom and the nearest rest atom (bare In and bare In)", "note": "Its own record lists a doubt. In its lowest product a fragment is also bonded to a further atom of the surface, and other members may have missed such a form. One of its states has partly filled levels, and so no true spin state. Its reaction energy is for the product in which SiH₃ goes to the In rest atom and H to the In adatom, and its other values are for a path on which SiH₃ goes to the In adatom and H to the In rest atom.", "r²SCAN+rVV10": 0.21, "HSE06-D3(BJ)": 0.13, "rev-vdW-DF2": 0.27, "RPBE": 0.3}, {"member": "(10-10), at two bonded surface atoms (bare In and bare N)", "r²SCAN+rVV10": 0.2, "HSE06-D3(BJ)": 0.15, "rev-vdW-DF2": 0.23, "RPBE": 0.21}, {"member": "(11-20), at two bonded surface atoms (bare In and bare N)", "note": "No path was found."}], "agreement": {"margin": 0.03, "all methods but RPBE": {"on_each_member's_sign": {"agree": 2, "disagree": 0, "too_close_to_tell": 1}, "on_each_pair's_order": {"agree": 2, "disagree": 0, "too_close_to_tell": 1}}, "all methods": {"on_each_member's_sign": {"agree": 2, "disagree": 0, "too_close_to_tell": 1}, "on_each_pair's_order": {"agree": 2, "disagree": 0, "too_close_to_tell": 1}}, "HSE06-D3(BJ) against r²SCAN+rVV10": {"on_each_member's_sign": {"agree": 2, "disagree": 0, "too_close_to_tell": 1}, "on_each_pair's_order": {"agree": 2, "disagree": 0, "too_close_to_tell": 1}, "mean_difference": -0.04, "mean_absolute_difference_as_percent_of_the_mean_size": 34.1, "mean_absolute_difference_in_changes_between_members_as_percent_of_their_mean_size": 42.9}, "rev-vdW-DF2 against r²SCAN+rVV10": {"on_each_member's_sign": {"agree": 2, "disagree": 0, "too_close_to_tell": 1}, "on_each_pair's_order": {"agree": 2, "disagree": 0, "too_close_to_tell": 1}, "mean_difference": 0.03, "mean_absolute_difference_as_percent_of_the_mean_size": 22.0, "mean_absolute_difference_in_changes_between_members_as_percent_of_their_mean_size": 28.6}, "RPBE against r²SCAN+rVV10": {"on_each_member's_sign": {"agree": 2, "disagree": 0, "too_close_to_tell": 1}, "on_each_pair's_order": {"agree": 2, "disagree": 0, "too_close_to_tell": 1}, "mean_difference": 0.0333, "mean_absolute_difference_as_percent_of_the_mean_size": 24.4, "mean_absolute_difference_in_changes_between_members_as_percent_of_their_mean_size": 42.9}}}, {"quantity": "the largest rise on the whole way from the reactants to the products, any desorption included, in eV", "methods_and_checks": ["Plane-wave PAW DFT on slabs in the DFT code, with no zero-point terms. A learned potential proposed the structures, r²SCAN+rVV10 converged them, and any other method is a single point on those. This sort of step missed our check against measurements. Against 3 measured activation energies of hydrides' and HCl's sticking on Si(001) and Ge(001), with zero-point terms added and the lowest of our mechanisms for each, r²SCAN+rVV10 was off by 0.33 eV on average (98% of their mean size), and too low in each. On the same structures the error was 0.26 eV (77%) in HSE06-D3(BJ), 0.21 eV (62%) in rev-vdW-DF2, 0.19 eV (57%) in RPBE. An apparent activation energy of sticking is only a rough measure of the saddle's energy from the gas. RPBE has no dispersion term, so can put a state that dispersion binds, as it does a large adsorbed molecule, far too high. The methods' agreement is therefore also counted without it."], "members": [{"member": "(000-1)-2×2 with metal adatoms, at an adatom and the nearest rest atom (bare In and bare N)", "r²SCAN+rVV10": 0.0, "HSE06-D3(BJ)": 0.01, "rev-vdW-DF2": 0.0, "RPBE": 0.07}, {"member": "(0001)-2×2 with metal adatoms, at an adatom and the nearest rest atom (bare In and bare In)", "note": "Its own record lists a doubt. In its lowest product a fragment is also bonded to a further atom of the surface, and other members may have missed such a form. One of its states has partly filled levels, and so no true spin state. Its reaction energy is for the product in which SiH₃ goes to the In rest atom and H to the In adatom, and its other values are for a path on which SiH₃ goes to the In adatom and H to the In rest atom.", "r²SCAN+rVV10": 0.21, "HSE06-D3(BJ)": 0.13, "rev-vdW-DF2": 0.27, "RPBE": 0.43}, {"member": "(10-10), at two bonded surface atoms (bare In and bare N)", "r²SCAN+rVV10": 0.2, "HSE06-D3(BJ)": 0.15, "rev-vdW-DF2": 0.23, "RPBE": 0.28}, {"member": "(11-20), at two bonded surface atoms (bare In and bare N)", "note": "No path was found."}], "agreement": {"margin": 0.03, "all methods but RPBE": {"on_each_member's_sign": {"agree": 2, "disagree": 0, "too_close_to_tell": 1}, "on_each_pair's_order": {"agree": 2, "disagree": 0, "too_close_to_tell": 1}}, "all methods": {"on_each_member's_sign": {"agree": 2, "disagree": 0, "too_close_to_tell": 1}, "on_each_pair's_order": {"agree": 2, "disagree": 0, "too_close_to_tell": 1}}, "HSE06-D3(BJ) against r²SCAN+rVV10": {"on_each_member's_sign": {"agree": 2, "disagree": 0, "too_close_to_tell": 1}, "on_each_pair's_order": {"agree": 2, "disagree": 0, "too_close_to_tell": 1}, "mean_difference": -0.04, "mean_absolute_difference_as_percent_of_the_mean_size": 34.1, "mean_absolute_difference_in_changes_between_members_as_percent_of_their_mean_size": 42.9}, "rev-vdW-DF2 against r²SCAN+rVV10": {"on_each_member's_sign": {"agree": 2, "disagree": 0, "too_close_to_tell": 1}, "on_each_pair's_order": {"agree": 2, "disagree": 0, "too_close_to_tell": 1}, "mean_difference": 0.03, "mean_absolute_difference_as_percent_of_the_mean_size": 22.0, "mean_absolute_difference_in_changes_between_members_as_percent_of_their_mean_size": 28.6}, "RPBE against r²SCAN+rVV10": {"on_each_member's_sign": {"agree": 2, "disagree": 0, "too_close_to_tell": 1}, "on_each_pair's_order": {"agree": 2, "disagree": 0, "too_close_to_tell": 1}, "mean_difference": 0.123, "mean_absolute_difference_as_percent_of_the_mean_size": 90.2, "mean_absolute_difference_in_changes_between_members_as_percent_of_their_mean_size": 71.4}}}, {"quantity": "the saddle's energy from the gas, in eV", "methods_and_checks": ["Plane-wave PAW DFT on slabs in the DFT code, with no zero-point terms. A learned potential proposed the structures, r²SCAN+rVV10 converged them, and any other method is a single point on those. This sort of step missed our check against measurements. Against 3 measured activation energies of hydrides' and HCl's sticking on Si(001) and Ge(001), with zero-point terms added and the lowest of our mechanisms for each, r²SCAN+rVV10 was off by 0.33 eV on average (98% of their mean size), and too low in each. On the same structures the error was 0.26 eV (77%) in HSE06-D3(BJ), 0.21 eV (62%) in rev-vdW-DF2, 0.19 eV (57%) in RPBE. An apparent activation energy of sticking is only a rough measure of the saddle's energy from the gas. RPBE has no dispersion term, so can put a state that dispersion binds, as it does a large adsorbed molecule, far too high. The methods' agreement is therefore also counted without it."], "members": [{"member": "(000-1)-2×2 with metal adatoms, at an adatom and the nearest rest atom (bare In and bare N)", "r²SCAN+rVV10": -0.77, "HSE06-D3(BJ)": -0.99, "rev-vdW-DF2": -0.55, "RPBE": 0.07}, {"member": "(0001)-2×2 with metal adatoms, at an adatom and the nearest rest atom (bare In and bare In)", "note": "Its own record lists a doubt. In its lowest product a fragment is also bonded to a further atom of the surface, and other members may have missed such a form. One of its states has partly filled levels, and so no true spin state. Its reaction energy is for the product in which SiH₃ goes to the In rest atom and H to the In adatom, and its other values are for a path on which SiH₃ goes to the In adatom and H to the In rest atom.", "r²SCAN+rVV10": -0.22, "HSE06-D3(BJ)": -0.42, "rev-vdW-DF2": -0.05, "RPBE": 0.43}, {"member": "(10-10), at two bonded surface atoms (bare In and bare N)", "r²SCAN+rVV10": -0.27, "HSE06-D3(BJ)": -0.42, "rev-vdW-DF2": -0.14, "RPBE": 0.28}, {"member": "(11-20), at two bonded surface atoms (bare In and bare N)", "note": "No path was found."}], "agreement": {"margin": 0.03, "all methods but RPBE": {"on_each_member's_sign": {"agree": 3, "disagree": 0}, "on_each_pair's_order": {"agree": 2, "disagree": 0, "too_close_to_tell": 1}}, "all methods": {"on_each_member's_sign": {"agree": 0, "disagree": 3}, "on_each_pair's_order": {"agree": 2, "disagree": 0, "too_close_to_tell": 1}}, "HSE06-D3(BJ) against r²SCAN+rVV10": {"on_each_member's_sign": {"agree": 3, "disagree": 0}, "on_each_pair's_order": {"agree": 2, "disagree": 0, "too_close_to_tell": 1}, "mean_difference": -0.19, "mean_absolute_difference_as_percent_of_the_mean_size": 45.2, "mean_absolute_difference_in_changes_between_members_as_percent_of_their_mean_size": 12.7}, "rev-vdW-DF2 against r²SCAN+rVV10": {"on_each_member's_sign": {"agree": 3, "disagree": 0}, "on_each_pair's_order": {"agree": 3, "disagree": 0}, "mean_difference": 0.173, "mean_absolute_difference_as_percent_of_the_mean_size": 41.3, "mean_absolute_difference_in_changes_between_members_as_percent_of_their_mean_size": 16.4}, "RPBE against r²SCAN+rVV10": {"on_each_member's_sign": {"agree": 0, "disagree": 3}, "on_each_pair's_order": {"agree": 3, "disagree": 0}, "mean_difference": 0.68, "mean_absolute_difference_as_percent_of_the_mean_size": 161.9, "mean_absolute_difference_in_changes_between_members_as_percent_of_their_mean_size": 52.7}}}, {"quantity": "the adsorption energy, in eV", "methods_and_checks": ["Plane-wave PAW DFT on slabs in the DFT code, with no zero-point terms. A learned potential proposed the structures, r²SCAN+rVV10 converged them, and any other method is a single point on those. This sort of step missed our check against measurements. Against 3 measured activation energies of hydrides' and HCl's sticking on Si(001) and Ge(001), with zero-point terms added and the lowest of our mechanisms for each, r²SCAN+rVV10 was off by 0.33 eV on average (98% of their mean size), and too low in each. On the same structures the error was 0.26 eV (77%) in HSE06-D3(BJ), 0.21 eV (62%) in rev-vdW-DF2, 0.19 eV (57%) in RPBE. An apparent activation energy of sticking is only a rough measure of the saddle's energy from the gas. RPBE has no dispersion term, so can put a state that dispersion binds, as it does a large adsorbed molecule, far too high. The methods' agreement is therefore also counted without it."], "members": [{"member": "(000-1)-2×2 with metal adatoms, at an adatom and the nearest rest atom (bare In and bare N)", "r²SCAN+rVV10": -0.77, "HSE06-D3(BJ)": -1.0, "rev-vdW-DF2": -0.56, "RPBE": 0.07}, {"member": "(0001)-2×2 with metal adatoms, at an adatom and the nearest rest atom (bare In and bare In)", "note": "Its own record lists a doubt. In its lowest product a fragment is also bonded to a further atom of the surface, and other members may have missed such a form. One of its states has partly filled levels, and so no true spin state. Its reaction energy is for the product in which SiH₃ goes to the In rest atom and H to the In adatom, and its other values are for a path on which SiH₃ goes to the In adatom and H to the In rest atom.", "r²SCAN+rVV10": -0.42, "HSE06-D3(BJ)": -0.55, "rev-vdW-DF2": -0.32, "RPBE": 0.13}, {"member": "(10-10), at two bonded surface atoms (bare In and bare N)", "r²SCAN+rVV10": -0.47, "HSE06-D3(BJ)": -0.56, "rev-vdW-DF2": -0.37, "RPBE": 0.07}], "agreement": {"margin": 0.03, "all methods but RPBE": {"on_each_member's_sign": {"agree": 3, "disagree": 0}, "on_each_pair's_order": {"agree": 2, "disagree": 0, "too_close_to_tell": 1}}, "all methods": {"on_each_member's_sign": {"agree": 0, "disagree": 3}, "on_each_pair's_order": {"agree": 1, "disagree": 0, "too_close_to_tell": 2}}, "HSE06-D3(BJ) against r²SCAN+rVV10": {"on_each_member's_sign": {"agree": 3, "disagree": 0}, "on_each_pair's_order": {"agree": 2, "disagree": 0, "too_close_to_tell": 1}, "mean_difference": -0.15, "mean_absolute_difference_as_percent_of_the_mean_size": 27.1, "mean_absolute_difference_in_changes_between_members_as_percent_of_their_mean_size": 40.0}, "rev-vdW-DF2 against r²SCAN+rVV10": {"on_each_member's_sign": {"agree": 3, "disagree": 0}, "on_each_pair's_order": {"agree": 3, "disagree": 0}, "mean_difference": 0.137, "mean_absolute_difference_as_percent_of_the_mean_size": 24.7, "mean_absolute_difference_in_changes_between_members_as_percent_of_their_mean_size": 31.4}, "RPBE against r²SCAN+rVV10": {"on_each_member's_sign": {"agree": 0, "disagree": 3}, "on_each_pair's_order": {"agree": 2, "disagree": 0, "too_close_to_tell": 1}, "mean_difference": 0.643, "mean_absolute_difference_as_percent_of_the_mean_size": 116.3, "mean_absolute_difference_in_changes_between_members_as_percent_of_their_mean_size": 85.7}}}, {"quantity": "the reaction energy, in eV", "methods_and_checks": ["Plane-wave PAW DFT on slabs in the DFT code, with no zero-point terms. A learned potential proposed the structures, r²SCAN+rVV10 converged them, and any other method is a single point on those. This sort of step missed our check against measurements. Against 3 measured activation energies of hydrides' and HCl's sticking on Si(001) and Ge(001), with zero-point terms added and the lowest of our mechanisms for each, r²SCAN+rVV10 was off by 0.33 eV on average (98% of their mean size), and too low in each. On the same structures the error was 0.26 eV (77%) in HSE06-D3(BJ), 0.21 eV (62%) in rev-vdW-DF2, 0.19 eV (57%) in RPBE. An apparent activation energy of sticking is only a rough measure of the saddle's energy from the gas. RPBE has no dispersion term, so can put a state that dispersion binds, as it does a large adsorbed molecule, far too high. The methods' agreement is therefore also counted without it."], "members": [{"member": "(000-1)-2×2 with metal adatoms, at an adatom and the nearest rest atom (bare In and bare N)", "r²SCAN+rVV10": -3.27, "HSE06-D3(BJ)": -3.61, "rev-vdW-DF2": -2.87, "RPBE": -2.29}, {"member": "(0001)-2×2 with metal adatoms, at an adatom and the nearest rest atom (bare In and bare In)", "note": "Its own record lists a doubt. In its lowest product a fragment is also bonded to a further atom of the surface, and other members may have missed such a form. One of its states has partly filled levels, and so no true spin state. Its reaction energy is for the product in which SiH₃ goes to the In rest atom and H to the In adatom, and its other values are for a path on which SiH₃ goes to the In adatom and H to the In rest atom.", "r²SCAN+rVV10": -1.13, "HSE06-D3(BJ)": -1.34, "rev-vdW-DF2": -0.91, "RPBE": -0.43}, {"member": "(10-10), at two bonded surface atoms (bare In and bare N)", "r²SCAN+rVV10": -2.64, "HSE06-D3(BJ)": -2.79, "rev-vdW-DF2": -2.33, "RPBE": -1.73}, {"member": "(11-20), at two bonded surface atoms (bare In and bare N)", "note": "Its own record lists a doubt.", "r²SCAN+rVV10": -2.16, "HSE06-D3(BJ)": -2.29, "rev-vdW-DF2": -1.85, "RPBE": -1.16, "ωB97M-V": -2.32}], "agreement": {"margin": 0.03, "all methods but RPBE": {"on_each_member's_sign": {"agree": 4, "disagree": 0}, "on_each_pair's_order": {"agree": 6, "disagree": 0}}, "all methods": {"on_each_member's_sign": {"agree": 4, "disagree": 0}, "on_each_pair's_order": {"agree": 6, "disagree": 0}}, "HSE06-D3(BJ) against r²SCAN+rVV10": {"on_each_member's_sign": {"agree": 4, "disagree": 0}, "on_each_pair's_order": {"agree": 6, "disagree": 0}, "mean_difference": -0.207, "mean_absolute_difference_as_percent_of_the_mean_size": 9.0, "mean_absolute_difference_in_changes_between_members_as_percent_of_their_mean_size": 10.0}, "rev-vdW-DF2 against r²SCAN+rVV10": {"on_each_member's_sign": {"agree": 4, "disagree": 0}, "on_each_pair's_order": {"agree": 6, "disagree": 0}, "mean_difference": 0.31, "mean_absolute_difference_as_percent_of_the_mean_size": 13.5, "mean_absolute_difference_in_changes_between_members_as_percent_of_their_mean_size": 7.8}, "RPBE against r²SCAN+rVV10": {"on_each_member's_sign": {"agree": 4, "disagree": 0}, "on_each_pair's_order": {"agree": 6, "disagree": 0}, "mean_difference": 0.898, "mean_absolute_difference_as_percent_of_the_mean_size": 39.0, "mean_absolute_difference_in_changes_between_members_as_percent_of_their_mean_size": 14.1}}}]}